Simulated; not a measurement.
{"formula": "YMg3P3", "space_group": "P6_3/mmc", "property": "electric field gradients and quadrupole couplings", "method": {"name": "r²SCAN", "program": "dft", "known_error": "In our tests on 74 crystals, 83 quadrupole couplings of various elements lay typically 10% from the measured ones, and within 25% four times in five, though small ones can be far off."}, "notes": ["The gradients are for atoms at rest. Vzz is the tensor's principal value of largest size. A coupling is the size of eQVzz/h, for the isotope's tabulated quadrupole moment Q (Stone, IAEA, INDC(NDS)-0833, 2021). A site's number counts its element's sites in the structure's order.", "The remaining notes are on the crystal's structure and ground state.", "The gap in r²SCAN is typically 20 to 30% too narrow, by our tests."], "values": {"sites": {"Y": {"Vzz_1e21_V_per_m2": 0.91, "asymmetry": 0.0}, "Mg1": {"Vzz_1e21_V_per_m2": 4.53, "asymmetry": 0.0, "Vzz_axis": "along c", "isotope": "25Mg", "quadrupole_coupling_size_MHz": 21.8, "highest_NQR_line_MHz": 6.54}, "Mg2": {"Vzz_1e21_V_per_m2": -1.0, "asymmetry": 0.0, "Vzz_axis": "along c (towards a neighbouring P)", "isotope": "25Mg", "quadrupole_coupling_size_MHz": 4.79, "highest_NQR_line_MHz": 1.44}, "P1": {"Vzz_1e21_V_per_m2": 3.05, "asymmetry": 0.0}, "P2": {"Vzz_1e21_V_per_m2": -0.79, "asymmetry": 0.0}}}, "structure": {"cell": {"a": 4.167, "c": 20.64}, "sites": [["Y", "2a", 0, 0, 0], ["Mg", "2c", "1/3", "2/3", 0.25], ["Mg", "4f", "1/3", "2/3", 0.6296], ["P", "2d", "1/3", "2/3", 0.75], ["P", "4f", "1/3", "2/3", 0.0785]], "relaxed_in": "r²SCAN", "starting_structure": "a guess, made by putting other elements into another crystal's structure, and relaxing or resizing it with learned potentials"}, "ground_state": {"method": "r²SCAN", "program": "dft", "energy_above_hull_meV_per_atom": 52, "magnetic_order": "none"}, "run_times": {"this_property": ["r²SCAN single point with electric field gradients (14 atoms, 162 k-points): 9 s on 4 vCPUs (AMD EPYC)."]}}